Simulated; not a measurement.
{"formula": "SrO", "space_group": "P6_3/mmc", "property": "effective masses", "method": {"name": "r²SCAN without spin–orbit coupling or phonons, as the bare bands' conductivity masses, averaged over each edge's carriers at 300 K", "program": "The DFT code and BoltzTraP2 26.3.1", "known_error": "In our tests against HSE06 with spin–orbit coupling, r²SCAN's mean masses were 8% off for the electrons of 12 semiconductors and 13% off for the holes of nine, which were mostly too light."}, "notes": ["A carrier's mass is the harmonic mean over directions.", "The distance to the next band is the least at one k-point, among the states within 0.1 eV of the edge.", "The remaining notes are on the crystal's structure and ground state.", "The gap in r²SCAN is typically 20 to 30% too narrow, by our tests."], "structure": {"cell": {"a": 4.27, "c": 5.145}, "sites": [["Sr", "2c", "1/3", "2/3", 0.25], ["O", "2d", "1/3", "2/3", 0.75]], "relaxed_in": "r²SCAN", "starting_structure": "a calculated one from the Open Quantum Materials Database"}, "values": {"electron_mass_mₑ": 0.42, "electron_masses_by_direction_mₑ": {"in the ab plane": 0.38, "along c": 0.53}, "electron_density_of_states_mass_mₑ": 0.42, "effective_density_of_conduction_states_at_300_K_per_cm3": 6.8e+18, "conduction_bottom_at": "Γ", "distance_to_the_next_conduction_band_eV": 3.59, "hole_mass_mₑ": 1.1, "hole_masses_by_direction_mₑ": {"in the ab plane": 4.0, "along c": 0.46}, "hole_density_of_states_mass_mₑ": 2.2, "effective_density_of_valence_states_at_300_K_per_cm3": 8.3e+19, "valence_top_at": "Γ", "distance_to_the_next_valence_band_eV": 0.21}, "measured": ["Measured on SrO (Fm-3m): electron mass 0.77 m_e (polaron, Hall mobility)."], "ground_state": {"method": "r²SCAN", "program": "dft", "energy_above_hull_meV_per_atom": 86, "magnetic_order": "none"}, "notes_on_the_results": {"notes": ["The remaining notes are on the crystal's structure and ground state.", "The crystal lies 86 meV per atom above another structure of this formula, a measured one (COD 7200689) in space group Fm-3m."]}, "run_times": {"this_property": ["r²SCAN single point with band energies, 5 runs (4 atoms, 135 k-points): from 5 s (bands at 201 k-points) to 9 s (bands at 320 k-points) on 4 vCPUs (AMD EPYC), summing to 37 s.", "BoltzTraP2, band interpolation and Boltzmann transport (4 atoms, 5 bands, 387 irreducible k-points): 8 s on 4 vCPUs (AMD EPYC).", "Together these used 3.0 vCPU-minutes."]}}